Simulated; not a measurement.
{"formula": "SrYAuS3", "space_group": "Cmcm", "property": "band gap", "method": {"name": "HSE06, without phonons or spin–orbit coupling, but for the values that name the coupling", "program": "dft", "known_error": "In our tests on 150 semiconductors to which it gave 1 to 4 eV, HSE06 missed the measured gap by 0.3 eV on average, and was up to about 1 eV too narrow in ionic ones."}, "notes": ["The change that spin–orbit coupling makes to the gap is from HSE06 made self-consistent with it.", "Coordinates of k are in the reciprocal axes of the conventional cell."], "structure": {"cell": {"a": 4.013, "b": 13.273, "c": 10.311}, "sites": [["Sr", "4c", 0, 0.2484, 0.25], ["Y", "4a", 0, 0, 0], ["Au", "4c", 0, 0.5347, 0.25], ["S", "4c", 0, 0.9135, 0.25], ["S", "8f", 0, 0.3597, 0.5542]], "relaxed_in": "r²SCAN", "starting_structure": "a calculated one from the Open Quantum Materials Database"}, "values": {"band_gap_eV": 2.57, "gap_type": "direct", "valence_top_at": "Γ", "conduction_bottom_at": "Γ", "least_direct_gap_eV": 2.57, "band_gap_with_spin_orbit_eV": 2.53, "least_direct_gap_with_spin_orbit_eV": 2.53}, "ground_state": {"method": "r²SCAN", "program": "dft", "energy_above_hull_meV_per_atom": 90, "band_gap_eV": 2.02, "band_gap_with_spin_orbit_eV": 1.96, "magnetic_order": "none"}, "notes_on_the_results": {"notes": ["The conduction bands are as low at the zone-boundary point k = (0, 1, 0), to within 0.01 eV."]}, "run_times": {"this_property": ["HSE06 single point with band energies (12 atoms, 48 k-points, bands at 1 k-point): 20 s on 16 vCPUs (AMD EPYC).", "HSE06 single point (12 atoms, 20 k-points): 11 s on 16 vCPUs (AMD EPYC).", "HSE06+SOC single point (12 atoms, 20 k-points): 54 s on 16 vCPUs (AMD EPYC).", "Together these used 23 vCPU-minutes."]}}